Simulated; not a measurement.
{"material": "I4/mmm NbPd₃(112) on Pnma Pd₃B(010)", "family": "joints between two conductors", "design": {"substrate": "Pd3B", "film": "NbPd3", "fit": 1}, "method": "One abrupt interface between two stoichiometric slabs in vacuum, at 0 K, with the film strained to the substrate. Indices are on the axes of each space group's standard setting. Each crystal was relaxed beforehand in r²SCAN+rVV10 in VASP. The learned potential PET-MAD ranked its faces and endings, and with D3 chose the arrangement, and but for magnetic metals and some other magnets set the film's thinning and inner displacements and each slab's far face, which DFT holds as they are. r²SCAN+rVV10 in our DFT code (PAW, 480 eV, dipole correction) relaxed up to 6 Å on each side of the interface, and the same atoms of each slab alone, for up to three pairs of endings. The values are those of the pair with the highest work of separation less the cost of its two cuts, which is the potential's less what the bare slabs gain in DFT.", "check_against_measurements": {"summary": "The works were compared with published values for 30 pairs. The 6 pairs of solid elements, whose values rest on estimated surface energies, were 0.27 J/m² off (root mean square), but the 24 of a metal on a carbide, nitride or boride, mostly measured as liquid drops and then raised by 28% (the median by which the solid metals' calculated surface energies exceed their liquids' measured surface tensions), were 1.3 J/m² too high on average, and their differences hardly beat predicting none (1.15 against 1.26 J/m²). The work functions of 41 faces, nearly all of elements, were 0.31 eV off, and 0.11 eV too low on average. Works between other compounds, and the distance, are unchecked. About a fifth of the library was added after this comparison: most of its magnets, ordered alloys and semimetals, every crystal of over 24 atoms, and those with Pr, Nd or a noble gas.", "properties": {"work of separation": {"bar": "missed, with an error in a change of 1.18 J/m², against a bar of 0.45 and 1.44 for predicting no change", "least_change_taken_as_resolved": "1.45 J/m²"}, "contact potential": {"bar": "missed, with an error in a change of 0.41 eV, against a bar of 0.30 and 0.82 for predicting no change", "least_change_taken_as_resolved": "0.45 eV"}}}, "warnings": ["Nothing tests how far the two crystals would react in time, or whether this interface could be grown. Other faces, endings or oxygen contents can give very different values."], "caution": "Some of these results are doubtful; see the notes after them.", "substrate": {"formula": "Pd3B", "space_group": "Pnma", "lattice_lengths_A": [5.474, 7.608, 4.852], "face": "(010)", "cells_in_the_ending": 1, "outer_planes_before_relaxing": "Pd₂, Pd₂B₂ at 1.4 Å, Pd₂ at 2.7 Å", "on_the_relaxed_bare_face": "each element's outermost atom lies at a depth of 0.0 Å for Pd and 1.3 Å for B", "bare_work_function_eV": 4.39}, "film": {"formula": "NbPd3", "space_group": "I4/mmm", "lattice_lengths_A": [3.896, 3.896, 7.995], "face": "(112)", "cells_in_the_ending": 1, "outer_planes_before_relaxing": "NbPd₃, NbPd₃ at 2.3 Å", "on_the_relaxed_bare_face": "each element's outermost atom lies at a depth of 0.0 Å for Pd and 0.3 Å for Nb", "note": "The lattice lengths are the unstrained crystal's, and the bare levels the strained film's.", "bare_work_function_eV": 4.94}, "fit": "1 cell of NbPd₃(112) on 1 of Pd₃B(010), with [11-1] along [001], in 26.6 Å² and 56 atoms; the film is strained by −0.1% and −0.7% in the plane and +0.4% along its normal", "values": {"work_of_separation_J_per_m2": 3.56, "shortest_distance_across_A": 2.64, "contact_potential_eV": 0.55}, "standard_errors": {}, "definitions": {"work_of_separation_J_per_m2": "The energy to part the interface into two relaxed slabs, with the film still strained.", "shortest_distance_across_A": "The shortest distance between an atom of the substrate and one of the film.", "contact_potential_eV": "The film's work function less the substrate's, on the bare faces that join."}, "search": ["the learned potential PET-MAD, with D3's dispersion, relaxed 32 placings, and has a work of separation of 3.98 J/m² for this one", "Pd₃B ends, before relaxing and in one cell of its face, in Pd₂, Pd₂B₂ at 1.4 Å, Pd₂ at 2.7 Å", "NbPd₃ ends, before relaxing and in one cell of its face, in NbPd₃, NbPd₃ at 2.3 Å"], "other_endings": [], "bonding": "shortest distance across 2.64 Å (Nb–Pd, the film's atom first); contacts within 1.17 times their covalent radii and 0.7 Å of both atoms' shortest: Nb–Pd 11.3 per nm² at 2.64–3.12 Å, Pd–Pd 33.9 per nm² at 2.66–3.19 Å", "structure": {"cell_A": [[4.852, 0.0, 0.0], [0.0, 5.474, 0.0], [0.0, 0.0, 40.32]], "symbols": "Pd Pd Pd Pd B B Pd Pd Pd Pd Pd Pd B B Pd Pd Pd Pd Pd Pd B B Pd Pd Pd Pd Pd Pd B B Pd Pd Nb Pd Pd Pd Nb Pd Pd Pd Nb Pd Pd Pd Nb Pd Pd Pd Nb Pd Pd Pd Nb Pd Pd Pd", "substrate_atoms": 32, "positions_from_the_learned_potential_A": [[1.58, 4.43, 6.52], [0.83, 1.69, 6.52], [4.05, 5.22, 7.75], [3.22, 2.49, 7.75], [0.32, 3.32, 7.83], [2.09, 0.59, 7.82], [0.86, 1.75, 9.19], [1.56, 4.48, 9.19], [3.99, 3.69, 10.22], [3.29, 0.95, 10.22], [0.76, 0.21, 11.59], [1.66, 2.94, 11.59], [4.54, 2.13, 11.59], [2.74, 4.86, 11.59], [3.27, 0.98, 12.95], [4.01, 3.72, 12.95], [1.58, 4.49, 14.04], [0.85, 1.75, 14.04], [4.09, 5.27, 15.4], [3.19, 2.53, 15.4], [0.31, 3.35, 15.4], [2.11, 0.61, 15.4], [0.95, 1.91, 16.83], [1.47, 4.65, 16.83], [3.87, 3.7, 17.82], [3.4, 0.97, 17.79], [1.26, 0.83, 19.83], [1.22, 3.55, 19.83], [0.08, 2.12, 18.72], [2.35, 4.88, 18.74], [3.62, 2.28, 20.31], [3.74, 5.02, 20.29], [1.47, 0.89, 33.56], [1.44, 3.62, 33.8], [3.83, 2.26, 33.73], [3.83, 4.99, 33.73], [2.98, 3.62, 31.56], [3.02, 0.88, 31.47], [0.57, 4.99, 31.46], [0.57, 2.25, 31.46], [4.56, 0.88, 29.2], [4.56, 3.62, 29.2], [2.13, 2.25, 29.2], [2.13, 4.99, 29.2], [1.23, 3.62, 26.97], [1.24, 0.88, 26.96], [3.66, 4.99, 26.93], [3.65, 2.25, 26.94], [2.81, 0.88, 24.63], [2.77, 3.62, 24.65], [0.38, 2.26, 24.72], [0.39, 4.99, 24.71], [4.38, 3.62, 22.45], [4.36, 0.9, 22.48], [1.93, 4.98, 22.39], [1.91, 2.25, 22.41]], "relaxed_positions_A": [[1.58, 4.43, 6.52], [0.83, 1.69, 6.52], [4.05, 5.22, 7.75], [3.22, 2.49, 7.75], [0.32, 3.32, 7.83], [2.09, 0.59, 7.82], [0.86, 1.75, 9.19], [1.56, 4.48, 9.19], [3.99, 3.69, 10.22], [3.29, 0.95, 10.22], [0.76, 0.21, 11.59], [1.66, 2.94, 11.59], [4.54, 2.13, 11.59], [2.74, 4.86, 11.59], [3.27, 0.98, 12.95], [4.01, 3.72, 12.95], [1.58, 4.49, 14.04], [0.85, 1.75, 14.04], [4.09, 5.27, 15.4], [3.19, 2.53, 15.4], [0.31, 3.35, 15.4], [2.11, 0.61, 15.4], [0.91, 1.85, 16.81], [1.51, 4.59, 16.82], [3.93, 3.72, 17.83], [3.34, 0.98, 17.79], [1.25, 0.83, 19.86], [1.22, 3.54, 19.83], [0.07, 2.11, 18.73], [2.36, 4.87, 18.75], [3.62, 2.29, 20.31], [3.75, 5.04, 20.28], [1.42, 0.89, 33.58], [1.39, 3.63, 33.82], [3.78, 2.27, 33.74], [3.79, 4.99, 33.75], [2.93, 3.63, 31.57], [2.97, 0.89, 31.49], [0.52, 4.99, 31.47], [0.53, 2.26, 31.47], [4.51, 0.89, 29.22], [4.51, 3.63, 29.22], [2.08, 2.26, 29.22], [2.08, 5.0, 29.22], [1.21, 3.63, 26.97], [1.21, 0.89, 26.97], [3.63, 5.0, 26.95], [3.63, 2.26, 26.95], [2.78, 0.89, 24.64], [2.77, 3.63, 24.65], [0.36, 2.26, 24.73], [0.36, 5.0, 24.71], [4.38, 3.63, 22.45], [4.33, 0.9, 22.5], [1.91, 4.99, 22.38], [1.89, 2.25, 22.42]], "largest_force_eV_per_A": 0.015}, "notes_on_the_results": {"warnings": ["The joined cell has rearranged, moving an atom of Pd in Pd₃B by 1.4 Å, and another search could end elsewhere.", "The crystals have begun to react or mix, and the values include that. These atoms have lost at least half of their shortest bonds to their own crystal, and are bonded to the other: 1 Pd of Pd₃B (from B to Nb) and 1 Pd of Pd₃B (from B to Pd)."]}, "run_times": ["structure search with the learned potential PET-MAD and D3 (56 atoms): 160 s on 16 vCPUs (AMD EPYC).", "r²SCAN+rVV10 relaxation of a slab in our DFT code, 3 runs (24 to 56 atoms): 37 to 130 s each on 16 vCPUs (AMD EPYC, Intel Xeon).", "r²SCAN+rVV10 single point of a slab in our DFT code, 3 runs (24 to 56 atoms): 20 to 123 s each on 16 vCPUs (AMD EPYC, Intel Xeon)."]}